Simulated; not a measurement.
{"formula": "Hf4CoNiAs2", "space_group": "Pm", "property": "orbital make-up of the electronic states", "method": {"name": "r²SCAN, with Löwdin's projections of the states", "program": "our DFT code", "known_error": "In our tests on 61 crystals, our DFT code and VASP agreed within 0.05 eV on a centre and 1 point on a share nine times in ten, but another choice of orbitals often changes a share by 10 to 60% of itself, and typically moves a centre by 0.1 eV, or by 0.3 for an early metal's d and 0.7 for a metal's p."}, "notes": ["Our DFT code projects the states on free atoms' orbitals, made orthogonal by Löwdin's method, and our own script averages over energy, so counts and shares are approximate.", "A shell's centre is the mean energy of the middle 80% of its filled states, over all its element's atoms, and its marks are the means around their 10% and 90% points. Its count includes its share of the bonds, so a formally empty shell has one too.", "Energies are from the Fermi level, and states are counted down to −12 eV, or −17 for Hf 5d, As 4s and As 4p. A shell may have gaps between its marks, so its centre is a mean and needn't be a level. Weight in a distant band can pull a mark far out, and the centre too.", "Densities of states are of both spins, and are converged to about 5%, except beside narrow peaks and in dips. Those at the Fermi level are averaged over about 0.1 eV, so beside a steep edge they take in its tail.", "The rest of the states lies in shells that aren't named, such as most elements' outer s, or in no orbital, as between the atoms. Most metals' empty p shells aren't projected on, so their neighbours' counts and shares take in part of that weight.", "These states are calculated without spin–orbit coupling, which would split Hf 5d.", "The remaining notes are on the crystal's structure and ground state.", "r²SCAN puts the magnetic metals Cr, Fe and Co too low in energy beside many of their compounds, so one that has been made can seem unstable, most of all where that element is among its competing phases.", "r²SCAN can give a metal moments that are too large, or that the real one lacks, and can choose the wrong order."], "values": {"filled_shells": {"Hf 5d": {"electrons_per_atom": 3.1, "centre_eV": -2.41, "lower_mark_eV": -6.5, "upper_mark_eV": -0.4}, "Co 3d": {"electrons_per_atom": 7.8, "centre_eV": -2.07, "lower_mark_eV": -3.5, "upper_mark_eV": -0.9}, "Ni 3d": {"electrons_per_atom": 8.8, "centre_eV": -2.45, "lower_mark_eV": -3.7, "upper_mark_eV": -1.3}, "As 4s": {"electrons_per_atom": 1.5, "centre_eV": -12.35, "lower_mark_eV": -13.0, "upper_mark_eV": -8.1}, "As 4p": {"electrons_per_atom": 3.8, "centre_eV": -4.46, "lower_mark_eV": -6.4, "upper_mark_eV": -1.5}}, "states_at_the_fermi_level_per_eV_per_atom": 0.45, "mean_states_per_eV_per_atom_in_ranges_from_the_fermi_level": {"−1.5 to 0 eV": 0.76, "−0.3 to 0 eV": 0.5, "0 to 0.3 eV": 0.5, "0 to 1.5 eV": 0.53}, "shares_at_the_fermi_level_percent": {"Hf 5d": 62, "Co 3d": 13, "Ni 3d": 9, "As 4p": 4, "the rest": 10}, "states_at_the_fermi_level_per_eV_per_atom_of_its_element": {"Hf 5d": 0.56, "Co 3d": 0.49, "Ni 3d": 0.34, "As 4s": 0.008, "As 4p": 0.077}}, "structure": {"cell": {"a": 5.266, "b": 3.645, "c": 7.527, "beta": 108.98}, "sites": [["Hf", "1a", 0, 0, 0], ["Hf", "1a", 0.4649, 0, 0.4844], ["Hf", "1b", 0.0705, 0.5, 0.6508], ["Hf", "1b", 0.5344, 0.5, 0.1249], ["Co", "1a", 0.3949, 0, 0.8626], ["Ni", "1b", 0.1324, 0.5, 0.2731], ["As", "1a", 0.8976, 0, 0.3576], ["As", "1b", 0.6362, 0.5, 0.774]], "relaxed_in": "r²SCAN", "starting_structure": "a calculated one from the Open Quantum Materials Database"}, "ground_state": {"method": "r²SCAN", "program": "our DFT code", "energy_above_hull_meV_per_atom": 8, "magnetic_order": "antiferromagnetic"}, "notes_on_the_results": {"notes": ["Within 1.5 eV of the Fermi level the density of states, per eV and atom and averaged over about 0.1 eV, is highest (1.26) at the lower end of that range. Within 1.5 eV of the Fermi level it is lowest (0.40) at +1.25 eV."]}, "run_times": {"this_property": ["Our DFT code, r²SCAN single point with density of states (16 atoms, 180 k-points, 1,089-point k-mesh for the density of states, spin-polarised): 5.6 min on 16 vCPUs (AMD EPYC)."]}}